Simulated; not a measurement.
{"formula": "Rb3Y2ScTe6", "space_group": "C2/m", "property": "Bader charges", "method": {"name": "r²SCAN+rVV10, with Bader's analysis of the density", "program": "our DFT code", "known_error": "In our tests on over 100 crystals, our DFT code's and VASP's mean charges of an element differed by 0.01 e in the median, and by about 0.3 e at most, in perchlorates, where our DFT code's match a calculation with all the electrons."}, "notes": ["A Bader charge is not an oxidation state: in a salt it's usually smaller, and in an alloy it also counts how the atoms share the space.", "Our own script averages the atoms' charges, and gives any maximum of the density on a bond between two like atoms of a non-metal or metalloid to those atoms.", "The values leave out spin–orbit coupling.", "The remaining notes are on the crystal's structure and ground state.", "The gap in r²SCAN+rVV10 is typically 20 to 30% too narrow, by our tests.", "With spin–orbit coupling a gap in r²SCAN+rVV10 is usually too narrow, so it needn't be nearer the real one than the gap without."], "values": {"mean_charges_e": {"Rb": 0.77, "Y": 1.88, "Sc": 1.74, "Te": -1.3}, "mean_basin_volumes_Å3": {"Rb": 29.5, "Y": 16.6, "Sc": 12.3, "Te": 49.2}}, "structure": {"cell": {"a": 7.671, "b": 13.286, "c": 8.799, "beta": 106.91}, "sites": [["Rb", "2a", 0, 0, 0], ["Rb", "4g", 0, 0.3294, 0], ["Y", "4h", 0, 0.1662, 0.5], ["Sc", "2d", 0, 0.5, 0.5], ["Te", "4i", 0.2446, 0, 0.6996], ["Te", "8j", 0.2269, 0.3389, 0.6978]], "relaxed_in": "r²SCAN+rVV10", "starting_structure": "a calculated one from the Alexandria database"}, "ground_state": {"method": "r²SCAN+rVV10", "program": "our DFT code", "energy_above_hull_meV_per_atom": 5, "magnetic_order": "none"}, "run_times": {"this_property": ["Our DFT code, r²SCAN+rVV10 single point with Bader charges (12 atoms, 100 k-points): 10 s on 16 vCPUs (AMD EPYC)."]}}